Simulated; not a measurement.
{"formula": "LaRuSi2", "space_group": "P2_1/m", "property": "a calculation that gave no result", "of": {"calculation": "a search for hops in a learned potential", "settings": {"ion": "Si", "by": "vacancy"}}, "method": {"name": "a search for hops in a learned potential, for the crystal as relaxed in r²SCAN", "program": "UPET 0.3.1, and the DFT code"}, "structure": {"cell": {"a": 4.54, "b": 4.121, "c": 8.388, "beta": 102.69}, "sites": [["La", "2e", 0.0927, 0.25, 0.2017], ["Ru", "2e", 0.38, 0.25, 0.6106], ["Si", "2e", 0.4616, 0.25, 0.9077], ["Si", "2e", 0.8293, 0.25, 0.5062]], "relaxed_in": "r²SCAN", "starting_structure": "a calculated one from the Materials Project"}, "ground_state": {"method": "r²SCAN", "program": "dft", "energy_above_hull_meV_per_atom": 0, "magnetic_order": "none"}, "notes_on_the_results": {"notes": ["No barrier is given for Si by vacancies in all three directions, since the lowest path that was found between Si's own sites needs a hop of 4.00 Å, while Ru's lie 2.39 Å from them, so that a cycle of jumps through those, which isn't tried, may be lower. So DFT had no sound path to calculate. The search ran in the learned potential PET-MAD, in a supercell of 48 atoms that repeats every 8.6 Å, with the crystal's lattice held. The vacancy and its saddles were then relaxed again in a cell of 288 atoms (17.5 Å), whose energies are given. The vacancy is lowest at Si1. It is 0.85 eV higher at Si2. Energies are counted from the vacancy's lowest form. The vacancy's lowest hops are one from Si1 to Si1, of 2.56 Å, with its saddle at 1.70 eV; one from Si2 to Si2, of 2.59 Å, at 2.45 eV; one from Si1 to Si1, of 4.12 Å along b, at 2.83 eV; one from Si2 to Si2, of 3.61 Å, at 3.04 eV; one from Si1 to Si2, of 4.00 Å, at 3.18 eV. Of 14 candidate hops, 7 were followed to a saddle. The search dropped 4 of the 14 beforehand, for lying over about 5 eV halfway or for sliding to another resting place. As the potential relaxes them, without DFT, the hops that it followed to a saddle cross the crystal in all three directions at 3.18 eV, which fails a check and may be far off. That figure doesn't count as a value. Every barrier, place, length and energy here, but the perfect crystal's, comes from structures that the learned potential relaxed and DFT didn't. In the supercell the potential has 1.70 eV for the saddle that limits its own easiest path, and on the same structures, with no atom moved, a second potential, PET-OMat, has 1.70 eV."]}, "run_times": {"this_calculation": ["The learned potential PET-MAD, relaxations and nudged elastic bands for a vacancy's hops, then single points of the smaller cell in PET-OMat (47 atoms, at least 7 paths, minima and saddles relaxed again with 287 atoms): 2.8 min on 16 vCPUs (Intel Xeon)."]}}